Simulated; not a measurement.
{"formula": "Na2SO4", "space_group": "Fddd", "property": "the electronic and static permittivities, Born charges and optical vibrations at Γ", "method": {"name": "the dielectric response, starting from the crystal as relaxed in r²SCANh", "program": "our DFT code", "run_in": "r²SCANh", "as_run": ["Our DFT code calculated the response to a field and the vibrations at Γ by perturbation theory in r²SCANh, for the relaxed crystal. The force constants come from a coarser k-mesh than usual, and are corrected by the change that r²SCAN shows between the two."], "by_quantity": ["birefringence: r²SCANh, of the electrons alone, at long wavelengths; in size", "refractive index: r²SCANh, of the electrons alone, at long wavelengths"], "in_general": "Perturbation theory gives the electronic permittivity and, except in most magnets, the Born charges. Where it can't take the ground state's functional, another stands in. Harmonic vibrations give the ions' part. Against measurements, r²SCAN's electronic permittivity was typically 5% off (HSE06's 2%), at worst 31% high or 66% low, and the top frequency 3%. Across 120 crystals, r²SCAN's static permittivity was typically 4% off below 20, and 21% above. Our DFT code gives the electrons' response and force constants. A repeat uses VASP. Our own scripts take slopes where runs give only forces or Berry phases, impose symmetry and sum rules, find the modes, and apply Gonze and Lee's formulas."}, "notes": ["Our DFT code calculated the response to a field and the vibrations at Γ by perturbation theory in r²SCANh, for the relaxed crystal. The force constants come from a coarser k-mesh than usual, and are corrected by the change that r²SCAN shows between the two."], "structure": {"origin_choice": 2, "cell": {"a": 5.843, "b": 9.713, "c": 12.234}, "sites": [["Na", "16f", 0.125, 0.4401, 0.125], ["S", "8a", 0.125, 0.125, 0.125], ["O", "32h", 0.021, 0.2852, 0.4432]], "relaxed_in": "r²SCANh", "starting_structure": "a measured one from the Crystallography Open Database"}, "values": {"electronic_permittivity": 2.15, "static_permittivity": 5.3, "refractive_index": 1.468, "birefringence": 0.015, "lowest_optical_vibration_at_Γ_in_cm⁻¹": 86, "highest_vibration_at_Γ_without_the_longitudinal_shift_in_cm⁻¹": 1172, "highest_vibration_at_Γ_with_the_longitudinal_shift_in_cm⁻¹": 1225}, "notes_on_the_results": {"notes": ["Electronic permittivity ε∞, with the ions held: 2.13 along a, 2.18 along b and 2.15 along c, with a mean of 2.15. Well below the gap and above the vibrations, the mean gives a refractive index of 1.468, and the birefringence is 0.015.", "Born charges in e, as means over directions: Na +1.10, S +3.22, O −1.36 (principal values −2.08, −1.04 and −0.95).", "Static permittivity, with the ions free and the cell held: 5.40 along a, 6.37 along b and 3.99 along c, with a mean of 5.25. Of the 3.10 that the ions add to the mean, 0.87 comes from the vibration at 181 cm⁻¹ (kinetic energy 65% Na and 27% O), 0.63 from that at 147 cm⁻¹ (67% O and 29% Na) and 0.62 from that at 188 cm⁻¹ (57% O and 38% Na). The polar vibrations' mean frequency, weighted by what each adds and taken over inverse squares, is 193 cm⁻¹.", "Optical vibrations at Γ, without the longitudinal shift, run from 86 to 1172 cm⁻¹, and number 39. The lowest one's kinetic energy is 45% Na, 41% O and 14% S, and the highest one's 55% O and 45% S. With the field that a long polar wave brings, the highest frequency in any direction is 1225 cm⁻¹."]}, "run_times": {"this_calculation": ["Our DFT code, r²SCANh DFPT Γ-point phonons with their ground state (14 atoms, 3×3×3 k-mesh): 5.8 min on 16 vCPUs (Intel Xeon).", "Our DFT code, r²SCAN DFPT Γ-point phonons with their ground state, 2 runs (14 atoms): 58 s (3×3×3 k-mesh) and 2.1 min (63 k-points) on 16 vCPUs.", "Our DFT code, r²SCANh single point (14 atoms, 16 k-points): 12 s on 16 vCPUs (Intel Xeon).", "Our DFT code, r²SCANh DFPT permittivity and Born charges with their ground state (14 atoms, 16 k-points): 4.8 min on 16 vCPUs (Intel Xeon).", "Together these used 3.7 vCPU-hours."]}}